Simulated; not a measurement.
{"material": "amorphous SiO₂/largely crystalline HfO₂ with an oxide layer of 75% Lu and 25% Dy", "family": "dipole layers between amorphous silica and largely crystalline hafnia", "design": {"dopant": "Dy", "codopant": "Lu", "share": 75}, "added_cations_1e14_per_cm2": {"Dy": 1.81, "Lu": 5.44}, "method": "Learned potentials made this structure. NEP89 quenched the two films, and PET-MAD relaxed them, and then, with every mass set to 25 u, melted the middle of the stack at 5000 K, held it at 3200 K for 4.5 ps, cooled it to 1400 K in 9 ps and then to 100 K, and relaxed it. r²SCAN in our DFT code at 500 eV (PAW, Γ point, dipole correction) then relaxed it for up to 12 steps, towards 0.12 eV/Å. Atoms tagged 0 stayed where the potentials put them, and those tagged 2 moved as one body. The undoped stacks' and crystalline oxides' values were calculated beforehand in our DFT code, with the same PAW files. A threshold shift is the vacuum step of a blank, which is the same stack with a layer of HfO₂, less this stack's. The learned potential is poor for open 4f shells, so it melted Y in place of Dy, and only the DFT relaxation tells the two apart. There Dy is trivalent, with its 4f electrons held in the core, so their levels are left out of the gap.", "check_against_measurements": "This method missed its check: for six elements, differences between mean shifts were 0.32 V off, where 0.25 was allowed and predicting no change gives 0.44. That supports a large change's direction, and not its size. The other quantities are unchecked. Measured with Dy alone, in other stacks: about −0.25 V from a 1 nm cap, of which an unknown share reached the interface (Van Elshocht et al., Journal of Vacuum Science and Technology B 27, 209, 2009). No measured shift was compared for Lu.", "limits": "There is no silicon channel, gate metal or fixed charge, and the layer was put at the interface by hand. The potentials have no explicit long-range electrostatics. PET-MAD's energies favour large dipoles more than r²SCAN's do, so it probably exaggerates differences between layers. The slab's free faces can set its gap. The melt's height is fixed by an assumed volume for each oxide, which the added thickness mostly repeats.", "note": "This is one small glass. Its step scatters from glass to glass by 0.6 to 1.2 V, depending on the layer, so only the mean of many is a prediction. A state's shares are as our DFT code divides it among the atoms, and another division would give other shares.", "caution": "Some of these results are doubtful; see the notes after them.", "zero_of_the_shifts": "The blank only adds HfO₂ to HfO₂, which should shift nothing, yet its vacuum step lies 0.26 ± 0.05 V from that of the stack with no layer, for an unknown cause. So the zero of these shifts is unsure by about that much, and those from the blank were mostly more negative than the measured ones.", "threshold_shift_of_all_cells_V": {"mean": -0.384, "standard_error": 0.072, "cells": 127, "mean_from_the_stack_with_no_layer": -0.117}, "r2SCAN": {"vacuum_step_hafnia_less_silica_eV": -1.871, "slab_gap_eV": 4.3, "highest_filled_state_shares": {"O": 0.89, "Si": 0.03, "Hf": 0.01, "Lu": 0.07, "Dy": 0.0}, "lowest_empty_state_shares": {"O": 0.41, "Si": 0.0, "Hf": 0.58, "Lu": 0.01, "Dy": 0.0}, "threshold_shift_V": 0.443, "largest_force_left_eV_per_angstrom": 0.096, "dopants": {"Dy": {"effective_coordination_number": 5.5, "oxygen_bond_angstrom": 2.297, "share_of_its_oxygens_on_Si": 0.25, "share_of_its_oxygens_on_Hf": 0.92}, "Lu": {"effective_coordination_number": 5.57, "oxygen_bond_angstrom": 2.208, "share_of_its_oxygens_on_Si": 0.52, "share_of_its_oxygens_on_Hf": 0.52}}, "Si_O_Si_bridges": 40, "oxygens_on_one_Si": 16, "O_O_bonds": 0}, "structure_from_the_learned_potentials": {"cell_angstrom": [10.5, 10.5, 29.0], "elements": "O Si Si Si O O O Si O O O Si Si O Si O Si Si Si O Si O O Si O O O Si Si O O O O O Si O O Si O O Si O O O O Si O O Si O O O O Si O Si O O O Si Si O O Si O O O O O O O O O O O O O O O Hf O O O Hf O O O Hf O O Hf O Hf O O O O Hf O O O Hf O O Hf O O Hf Hf Hf O O O Hf O Hf O O O O O Hf Hf Hf Hf O O O Hf Hf O O Hf O O O Hf Hf Hf O Hf O O O O O Lu O O Lu O Lu Dy O O O Dy O O Lu O Lu Lu O", "tags": "00111100000110111001000110100110001110100111110011010100111110001101111012212111111212121221211121122221122121122121221212122111122212221121222111111111111111111111", "positions_angstrom": [[3.377, 3.662, 5.913], [4.443, 4.417, 6.897], [6.949, 6.315, 9.093], [8.048, 7.798, 11.525], [4.898, 4.466, 13.354], [0.667, 5.703, 11.395], [4.053, 10.207, 8.362], [3.452, 9.07, 7.359], [10.32, 10.194, 5.727], [0.429, 7.787, 7.01], [9.6, 4.135, 7.225], [3.284, 8.205, 12.281], [4.049, 10.292, 10.033], [0.727, 4.237, 5.269], [3.961, 1.773, 16.17], [3.567, 9.0, 13.662], [0.524, 7.3, 11.302], [1.226, 7.245, 8.358], [0.24, 4.218, 8.343], [1.709, 3.216, 11.267], [5.361, 7.169, 6.841], [0.87, 9.965, 8.182], [9.397, 2.346, 5.236], [0.094, 9.432, 15.925], [0.586, 1.29, 10.1], [4.699, 8.564, 6.455], [7.65, 1.502, 10.742], [9.644, 3.925, 5.638], [10.428, 0.563, 8.857], [3.064, 0.987, 10.499], [9.15, 10.316, 9.478], [4.219, 6.012, 6.774], [7.773, 5.666, 7.869], [6.551, 6.678, 5.849], [1.753, 1.612, 11.154], [3.692, 8.93, 10.874], [10.182, 3.882, 9.833], [0.819, 9.331, 6.682], [2.631, 2.203, 15.362], [2.749, 7.837, 8.197], [1.814, 3.294, 6.116], [7.973, 6.954, 10.126], [1.516, 1.07, 12.668], [1.69, 7.95, 12.217], [5.37, 2.818, 10.403], [3.661, 5.119, 12.478], [6.019, 4.172, 6.504], [0.948, 5.666, 8.455], [8.461, 0.096, 10.917], [7.556, 9.294, 11.187], [9.992, 1.498, 7.603], [9.628, 7.761, 11.937], [1.41, 1.772, 5.706], [4.804, 4.203, 9.869], [2.364, 9.515, 6.231], [7.235, 5.285, 6.359], [4.083, 6.764, 12.478], [3.714, 4.773, 10.91], [0.679, 7.804, 9.78], [0.36, 4.13, 11.328], [6.107, 1.633, 11.171], [4.112, 3.984, 8.422], [5.928, 7.349, 8.369], [10.37, 1.303, 6.022], [6.054, 5.214, 9.85], [9.373, 0.29, 12.207], [1.483, 3.366, 7.714], [1.679, 8.98, 15.828], [5.456, 0.264, 10.619], [10.04, 3.702, 12.684], [2.374, 4.898, 13.375], [8.346, 4.826, 5.243], [7.264, 4.939, 14.277], [3.408, 5.389, 21.946], [10.407, 0.138, 21.943], [10.324, 1.602, 18.163], [6.907, 7.917, 21.756], [3.563, 9.459, 17.987], [10.283, 9.643, 17.555], [3.405, 8.17, 19.618], [5.114, 6.739, 20.041], [1.784, 1.568, 20.018], [9.307, 8.637, 15.394], [10.408, 3.915, 23.332], [1.604, 9.284, 19.707], [8.656, 2.622, 23.704], [8.654, 1.519, 20.141], [1.658, 1.252, 22.226], [8.589, 4.025, 19.893], [5.157, 7.874, 23.712], [3.408, 3.914, 23.329], [1.265, 5.248, 16.147], [5.16, 1.251, 22.226], [3.364, 6.915, 18.014], [1.676, 6.777, 20.07], [6.815, 4.421, 18.087], [3.406, 2.663, 21.743], [8.71, 0.398, 18.473], [5.123, 1.567, 20.036], [1.662, 5.062, 23.763], [3.408, 0.136, 21.94], [8.658, 6.507, 22.243], [1.657, 2.621, 23.697], [10.226, 4.329, 18.054], [8.604, 5.501, 18.397], [8.658, 10.318, 23.76], [10.409, 5.391, 21.951], [6.974, 8.204, 19.689], [10.407, 9.171, 23.339], [3.383, 2.962, 19.583], [5.137, 2.826, 15.783], [5.158, 2.62, 23.698], [10.4, 2.667, 21.745], [5.07, 5.523, 18.374], [5.158, 5.061, 23.762], [10.477, 8.112, 19.683], [10.399, 7.918, 21.757], [8.655, 7.875, 23.718], [6.814, 6.965, 18.082], [6.906, 2.665, 21.744], [1.644, 4.072, 19.665], [8.657, 1.255, 22.229], [1.493, 5.509, 18.128], [5.16, 6.503, 22.24], [6.909, 3.914, 23.331], [10.375, 6.869, 18.164], [5.288, 9.257, 19.843], [7.065, 1.565, 18.124], [6.446, 3.138, 14.252], [3.408, 9.17, 23.335], [6.91, 5.39, 21.948], [1.659, 10.317, 23.757], [10.377, 2.976, 19.628], [5.157, 10.317, 23.758], [1.655, 7.875, 23.71], [8.66, 5.063, 23.764], [7.693, 7.958, 16.398], [6.851, 2.953, 19.615], [6.908, 9.169, 23.338], [4.309, 6.174, 15.653], [1.658, 6.504, 22.24], [6.909, 0.137, 21.943], [3.406, 7.915, 21.755], [5.068, 4.099, 19.843], [3.42, 4.366, 17.866], [7.184, 7.205, 12.689], [2.38, 0.163, 14.377], [3.632, 1.724, 17.815], [8.512, 6.076, 16.358], [3.022, 4.512, 15.34], [7.232, 9.47, 17.782], [3.804, 8.23, 16.092], [9.33, 4.765, 14.789], [6.047, 8.111, 15.441], [0.261, 0.365, 15.129], [8.766, 9.328, 19.801], [1.71, 0.313, 18.219], [8.599, 6.76, 20.078], [4.238, 0.228, 15.788], [5.315, 0.225, 18.333], [6.059, 1.883, 12.776], [9.929, 1.62, 13.551], [5.805, 6.474, 13.987], [8.403, 2.692, 14.725]]}, "structure_after_r2SCAN": {"cell_angstrom": [10.5, 10.5, 29.0], "elements": "O Si Si Si O O O Si O O O Si Si O Si O Si Si Si O Si O O Si O O O Si Si O O O O O Si O O Si O O Si O O O O Si O O Si O O O O Si O Si O O O Si Si O O Si O O O O O O O O O O O O O O O Hf O O O Hf O O O Hf O O Hf O Hf O O O O Hf O O O Hf O O Hf O O Hf Hf Hf O O O Hf O Hf O O O O O Hf Hf Hf Hf O O O Hf Hf O O Hf O O O Hf Hf Hf O Hf O O O O O Lu O O Lu O Lu Dy O O O Dy O O Lu O Lu Lu O", "tags": "00111100000110111001000110100110001110100111110011010100111110001101111012212111111212121221211121122221122121122121221212122111122212221121222111111111111111111111", "positions_angstrom": [[3.377, 3.662, 5.913], [4.443, 4.417, 6.897], [6.962, 6.323, 9.092], [8.048, 7.92, 11.481], [4.857, 4.57, 13.25], [0.433, 5.785, 11.406], [4.053, 10.207, 8.362], [3.452, 9.07, 7.359], [10.32, 10.194, 5.727], [0.429, 7.787, 7.01], [9.6, 4.135, 7.225], [3.264, 8.28, 12.205], [3.979, 10.366, 10.004], [0.727, 4.237, 5.269], [3.889, 1.991, 15.882], [3.502, 9.13, 13.555], [0.473, 7.378, 11.276], [1.226, 7.245, 8.358], [0.24, 4.218, 8.343], [1.696, 3.341, 11.204], [5.361, 7.169, 6.841], [0.87, 9.965, 8.182], [9.397, 2.346, 5.236], [0.029, 9.592, 15.702], [0.496, 1.396, 10.067], [4.699, 8.564, 6.455], [7.505, 1.522, 10.432], [9.644, 3.925, 5.638], [10.428, 0.563, 8.857], [2.97, 1.073, 10.368], [9.16, 10.285, 9.448], [4.219, 6.012, 6.774], [7.773, 5.666, 7.869], [6.551, 6.678, 5.849], [1.699, 1.736, 11.054], [3.587, 8.997, 10.794], [10.133, 3.914, 9.822], [0.819, 9.331, 6.682], [2.601, 2.431, 15.019], [2.749, 7.837, 8.197], [1.814, 3.294, 6.116], [7.953, 6.961, 10.162], [1.406, 1.144, 12.535], [1.698, 7.909, 12.188], [5.197, 2.901, 10.534], [3.682, 5.298, 12.352], [6.019, 4.172, 6.504], [0.948, 5.666, 8.455], [8.334, 0.156, 10.782], [7.432, 9.346, 11.047], [9.992, 1.498, 7.603], [9.632, 8.034, 11.844], [1.41, 1.772, 5.706], [4.778, 4.274, 9.855], [2.364, 9.515, 6.231], [7.235, 5.285, 6.359], [4.186, 6.917, 12.429], [3.676, 5.005, 10.778], [0.684, 7.836, 9.756], [0.296, 4.198, 11.314], [6.065, 1.707, 11.124], [4.112, 3.984, 8.422], [5.928, 7.349, 8.369], [10.37, 1.303, 6.022], [6.096, 5.186, 9.836], [9.135, 0.447, 12.126], [1.483, 3.366, 7.714], [1.551, 9.025, 15.519], [5.314, 0.337, 10.737], [10.039, 3.708, 12.684], [2.362, 5.167, 13.206], [8.346, 4.826, 5.243], [7.392, 4.898, 14.053], [3.251, 5.681, 21.529], [10.25, 0.43, 21.526], [10.171, 1.816, 17.75], [6.749, 8.208, 21.339], [3.435, 9.653, 17.592], [10.191, 9.767, 17.332], [3.245, 8.394, 19.222], [4.938, 7.007, 19.568], [1.609, 1.855, 19.617], [9.176, 9.018, 15.081], [10.251, 4.207, 22.915], [1.482, 9.557, 19.358], [8.499, 2.914, 23.286], [8.507, 1.81, 19.724], [1.5, 1.544, 21.809], [8.442, 4.324, 19.49], [4.999, 8.166, 23.295], [3.251, 4.206, 22.912], [1.169, 5.41, 15.76], [5.002, 1.543, 21.809], [3.073, 7.132, 17.609], [1.51, 7.051, 19.678], [6.68, 4.679, 17.657], [3.249, 2.955, 21.326], [8.549, 0.658, 18.086], [4.967, 1.849, 19.642], [1.504, 5.354, 23.346], [3.25, 0.428, 21.523], [8.5, 6.799, 21.826], [1.499, 2.913, 23.28], [9.943, 4.522, 17.458], [8.416, 5.795, 18.017], [8.5, 10.61, 23.343], [10.251, 5.683, 21.534], [6.816, 8.481, 19.29], [10.249, 9.463, 22.922], [3.223, 3.243, 19.189], [5.082, 3.041, 15.631], [5.0, 2.912, 23.281], [10.243, 2.959, 21.328], [4.919, 5.778, 17.84], [5.001, 5.352, 23.345], [10.328, 8.405, 19.262], [10.241, 8.21, 21.34], [8.498, 8.167, 23.301], [6.704, 7.237, 17.685], [6.749, 2.956, 21.326], [1.4, 4.346, 19.223], [8.5, 1.546, 21.812], [1.338, 5.767, 17.734], [5.002, 6.795, 21.823], [6.752, 4.206, 22.914], [10.218, 7.072, 17.795], [5.136, 9.53, 19.48], [6.909, 1.826, 17.746], [6.558, 3.174, 14.211], [3.25, 9.462, 22.918], [6.752, 5.682, 21.531], [1.501, 10.609, 23.34], [10.178, 3.232, 19.175], [4.999, 10.608, 23.341], [1.498, 8.167, 23.293], [8.502, 5.354, 23.347], [7.547, 8.266, 16.004], [6.676, 3.238, 19.199], [6.75, 9.461, 22.921], [4.521, 6.175, 15.718], [1.5, 6.796, 21.823], [6.751, 0.428, 21.526], [3.248, 8.206, 21.338], [4.915, 4.361, 19.384], [3.221, 4.567, 17.498], [7.298, 7.378, 12.753], [2.328, 0.309, 14.19], [3.452, 1.935, 17.489], [8.363, 6.394, 15.958], [3.035, 4.648, 15.115], [7.072, 9.745, 17.395], [3.724, 8.382, 15.789], [9.46, 4.767, 14.946], [5.874, 8.315, 15.105], [0.329, 0.604, 15.113], [8.594, 9.619, 19.435], [1.568, 0.568, 17.862], [8.444, 7.057, 19.681], [4.212, 0.456, 15.518], [5.169, 0.462, 17.962], [6.253, 1.949, 12.718], [9.842, 1.694, 13.481], [5.928, 6.44, 13.89], [8.417, 2.68, 14.819]]}, "notes_on_the_results": {"known_limit": "Where our DFT code holds a lanthanide's 4f shell in the core, it uses pslibrary's PAW files with an added f projector. That projector was set by agreement with VASP, so a repeat in VASP isn't wholly independent. "}, "run_times": ["melt and quench of 2 cells with the learned potential PET-MAD, 64 runs (164 atoms): 2,667 to 5,602 s each on 4 vCPUs (AMD EPYC, Intel Xeon).", "r²SCAN relaxation in our DFT code, 127 runs (164 atoms): 112 to 2,844 s each on 16 vCPUs (AMD EPYC, Intel Xeon).", "HSE06 single point in our DFT code, 4 runs (164 atoms): 563 to 2,771 s each on 16 vCPUs (AMD EPYC, Intel Xeon)."]}